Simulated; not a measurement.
{"formula": "Ca3AsBr3", "space_group": "Pm-3m", "property": "orbital make-up of the electronic states", "method": {"name": "r²SCAN+rVV10, with Löwdin's projections of the states", "program": "our DFT code", "known_error": "In our tests on 61 crystals, our DFT code and VASP agreed within 0.05 eV on a centre and 1 point on a share nine times in ten, but another choice of orbitals often changes a share by 10 to 60% of itself, and typically moves a centre by 0.1 eV, or by 0.3 for an early metal's d and 0.7 for a metal's p."}, "notes": ["Our DFT code projects the states on free atoms' orbitals, made orthogonal by Löwdin's method, and our own script averages over energy, so counts and shares are approximate.", "A shell's centre is the mean energy of the middle 80% of its filled states, over all its element's atoms, and its marks are the means around their 10% and 90% points. Its count includes its share of the bonds, so a formally empty shell has one too.", "Energies are from the valence-band top, and states are counted down to −17 eV. A shell may have gaps between its marks, so its centre is a mean and needn't be a level. Weight in a distant band can pull a mark far out, and the centre too.", "The shares of the highest filled and the lowest empty state are means over any states that are degenerate with them. Those within 0.3 eV can differ, since a flatter band nearby can outweigh that state.", "The rest of the states lies in shells that aren't named, such as most elements' outer s, or in no orbital, as between the atoms. Most metals' empty p shells aren't projected on, so their neighbours' counts and shares take in part of that weight.", "The empty d shell of Ca is projected on for the shares, and not for the counts.", "The d shell of Ca is wide enough to take in part of the neighbours' states, so its weight in the filled states can be too high.", "These states are calculated without spin–orbit coupling, which would split Br 4p.", "The remaining notes are on the crystal's structure and ground state.", "The gap in r²SCAN+rVV10 is typically 20 to 30% too narrow, by our tests."], "values": {"filled_shells": {"As 4s": {"electrons_per_atom": 1.8, "centre_eV": -9.09, "lower_mark_eV": -9.2, "upper_mark_eV": -8.7}, "As 4p": {"electrons_per_atom": 5.1, "centre_eV": -0.87, "lower_mark_eV": -1.4, "upper_mark_eV": -0.4}, "Br 4p": {"electrons_per_atom": 5.7, "centre_eV": -4.02, "lower_mark_eV": -4.7, "upper_mark_eV": -3.0}}, "shares_within_0.3_eV_of_the_valence_band_top_percent": {"As 4p": 84, "Ca 3d": 7, "Br 4p": 5, "the rest": 4}, "shares_within_0.3_eV_of_the_conduction_band_bottom_percent": {"Ca 3d": 92, "As 4p": 1, "Br 4p": 1, "the rest": 7}, "shares_of_the_highest_filled_state_percent": {"As 4p": 91, "Br 4p": 6, "the rest": 3}, "shares_of_the_lowest_empty_state_percent": {"Ca 3d": 94, "the rest": 6}}, "structure": {"cell": {"a": 5.889}, "sites": [["Ca", "3c", 0, 0.5, 0.5], ["As", "1b", 0.5, 0.5, 0.5], ["Br", "3d", 0.5, 0, 0]], "relaxed_in": "r²SCAN+rVV10", "starting_structure": "a calculated one from the Materials Project"}, "ground_state": {"method": "r²SCAN+rVV10", "program": "our DFT code", "energy_above_hull_meV_per_atom": 0, "magnetic_order": "none"}, "run_times": {"this_property": ["Our DFT code, r²SCAN+rVV10 single point with density of states, 2 runs (7 atoms, 5×5×5 k-mesh, 10×10×10 k-mesh for the density of states): 5 to 7 s each on 16 vCPUs (AMD EPYC).", "Of these, the runs added for the analysis of the shells (methods run: r²SCAN+rVV10) used 80 vCPU-seconds.", "Of these, the runs added for the analysis of the band edges (methods run: r²SCAN+rVV10) used 1.9 vCPU-minutes.", "A calculation may also rest on runs that weren't added for it."]}}